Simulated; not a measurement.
{"material": "amorphous Si₈₀Sr₁₂Ca₈ oxide", "nominal_atomic_percent": {"Ca": 2.86, "O": 64.29, "Si": 28.57, "Sr": 4.29}, "how_its_cells_were_made": "The learned potential PET-MAD-S 1.6 cooled 6 melts of about 100 atoms (starting temperature 4100 to 4500 K) at 90 to 99 K/ps, with its pressure corrected to DFT's, to 45% of their starting temperature, and then to 300 K in a few ps. VASP, in r²SCAN+rVV10 without spin, then relaxed each glass's atoms and volume at 0 K. Springs kept the hot anions from pairing. So fast a quench leaves more disorder than a real glass has, and the composition may really crystallise or unmix.", "cells": 6, "density": {"method": "The volume that VASP's r²SCAN+rVV10 gave after the learned potential's quench.", "known_error": "It was 4% from the measured density (root mean square) in 45 oxide glasses and dense films.", "g_per_cm3": 2.67}, "thermal_conductivity": {"method": "Calculated by the harmonic theory of Allen and Feldman, in r²SCAN+rVV10 without spin, by our plane-wave PAW DFT code. That relaxed each cell's atoms again at its volume, to 0.003 eV/Å, and found its force constants by perturbation theory, at 500 eV and Γ. They were interpolated to 4×4×4 wavevectors, with the long-ranged forces of the Born charges. A mode's diffusivity sums its couplings to the others by the heat flux, and we gave that sum's delta function a Gaussian's standard deviation of 1.4 meV, which is four spacings of the lower half of the modes. The modes have Bose–Einstein statistics, and the structure is frozen at every temperature. Anharmonicity, the long free paths of sound waves, any electrons' heat and a film's interfaces are left out.", "known_error": "It usually reads low, and it failed its check on films. For about 55 bulk oxide glasses at room temperature, it gave a median 0.8 of the measured value, and 0.65 to 1.1 for eight in ten. About a quarter of those were measured as diffusivities, which we multiplied by our own heat capacities. For 19 oxide and nitride films the median was 0.8 too, but that range was 0.5 to 1.6, and it predicted the changes between one laboratory's films no better than assuming none. In–Zn and In–Ga–Zn oxides read 0.45 to 0.75, and no oxide of Hf or Zr could be checked. Other temperatures are nearly unchecked, and the cold values can be much lower still, as Si₃N₄'s was at 100 K.", "numerical_tests": "In tests on three to fourteen oxide cells each, other k-points, a higher cutoff or HSE06 moved the value at 300 K by under 2%. Twice the atoms moved Al₂O₃'s by 2%, and SiO₂'s by −1 ± 8%. VASP's force constants, with our own sum, agreed within 3% in two cells.", "at_300_k_w_per_m_k": 0.783, "its_standard_error_over_the_cells": 0.02, "by_cell_at_300_k_w_per_m_k": {"1": 0.777, "2": 0.717, "3": 0.737, "4": 0.831, "5": 0.848, "6": 0.787}, "thermal_diffusivity_at_300_k_mm2_per_s": 0.436, "by_temperature_w_per_m_k": {"100 K": 0.401, "150 K": 0.549, "200 K": 0.652, "250 K": 0.726, "300 K": 0.783, "400 K": 0.861, "500 K": 0.911, "600 K": 0.944}}, "minimum_thermal_conductivity": {"method": "Cahill and Pohl's formula, for comparison, with the speeds of sound from Voigt's averages of VASP's r²SCAN+rVV10 elastic constants. For those a learned potential proposed how the ions follow a strain.", "known_error": "For about 75 oxides and nitrides, the value at 300 K was a median 1.0 times the measured one, and 0.7 to 1.6 for eight in ten. Such cells' Young's moduli average about a fifth under the measured ones, so the speeds are probably a tenth low.", "longitudinal_and_transverse_speeds_km_per_s": [5.4, 3.19], "at_300_k_w_per_m_k": 0.98, "at_high_temperature_w_per_m_k": 1.1}, "thermodynamics": {"method": "Our harmonic sums over the same r²SCAN+rVV10 modes of our DFT code, at constant volume.", "known_error": "They weren't checked against measurements. They leave out anharmonicity, expansion, the glass transition and the configurational entropy.", "heat_capacity_j_per_g_k": {"100 K": 0.261, "150 K": 0.396, "200 K": 0.506, "250 K": 0.596, "300 K": 0.672, "400 K": 0.785, "500 K": 0.862, "600 K": 0.913}, "vibrational_entropy_at_300_k_j_per_k_and_mole_of_atoms": 15.8, "zero_point_energy_mev_per_atom": 96.7}, "vibrations": {"method": "Our sums over the same harmonic r²SCAN+rVV10 modes and Allen–Feldman diffusivities of our DFT code, with the cells pooled. A participation ratio is 1 where all atoms share a mode's energy equally.", "known_error": "They weren't checked against measurements. In four cells of various glasses, VASP's wavenumbers agreed within about 5 cm⁻¹ (root mean square). So small a cell describes the lowest band poorly, and overstates a localised mode's participation ratio.", "columns": ["per cent of the modes", "their mean diffusivity in mm²/s", "per cent of the conductivity at 300 K", "their mean participation ratio at Γ", "per cent of the infrared intensity at Γ, by the Born charges of every cell"], "by_wavenumber_per_cm": {"0 to 100": [7.6, 0.733, 20.1, 0.27, 0.5], "100 to 200": [13.8, 0.582, 28.1, 0.4, 1.7], "200 to 300": [12.3, 0.461, 18.4, 0.44, 2.4], "300 to 400": [12.7, 0.377, 13.9, 0.46, 4.4], "400 to 500": [12.3, 0.314, 9.8, 0.44, 11.3], "500 to 600": [5.6, 0.219, 2.6, 0.37, 3.6], "600 to 700": [4.5, 0.269, 2.1, 0.34, 2.6], "700 to 800": [6.4, 0.24, 2.1, 0.27, 5.6], "800 to 900": [3.9, 0.109, 0.5, 0.18, 4.9], "900 to 1000": [4.8, 0.091, 0.3, 0.11, 19.1], "1000 to 1100": [8.9, 0.201, 1.1, 0.22, 29.1], "1100 to 1200": [6.4, 0.267, 0.8, 0.19, 13.3], "1200 to 1300": [0.8, 0.22, 0.1, 0.06, 1.5]}}, "dielectric_response": {"method": "Perturbation theory in r²SCAN+rVV10 by our DFT code, on a shifted 2×2×2 mesh, with the ions' part from the harmonic modes at Γ. One soft mode can dominate that part in a cell, so these are medians over every cell.", "known_error": "These weren't themselves checked against measurements. In 356 oxide cells both constants were a median 2% above those of a method in VASP, whose static constant erred by about 25% against measured oxides. That one was 1.6 to 1.8 times too high for five of nine films with much La or Zr, and only 0.4 to 0.6 of the four highest measured constants, those of Nb₂O₅, SrTa₂O₆, LaLuO₃ and a bismuth borate.", "electronic_dielectric_constant": 2.35, "static_dielectric_constant": 5.71, "mean_born_charges_e": {"Ca": 2.32, "O": -1.68, "Si": 3.18, "Sr": 2.4}}, "run_times": ["r²SCAN+rVV10 relaxation, perturbation theory with a field and Allen–Feldman sums in our DFT code, 6 runs (98 to 101 atoms): 409 to 519 s each on 16 vCPUs (AMD EPYC)."]}